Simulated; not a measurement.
{"formula": "PdAg6Au2", "space_group": "C2/m", "property": "orbital make-up of the electronic states", "method": {"name": "r²SCAN, with Löwdin's projections of the states", "program": "our DFT code", "known_error": "In our tests on 61 crystals, our DFT code and VASP agreed within 0.05 eV on a centre and 1 point on a share nine times in ten, but another choice of orbitals often changes a share by 10 to 60% of itself, and typically moves a centre by 0.1 eV, or by 0.3 for an early metal's d and 0.7 for a metal's p."}, "notes": ["Our DFT code projects the states on free atoms' orbitals, made orthogonal by Löwdin's method, and our own script averages over energy, so counts and shares are approximate.", "A shell's centre is the mean energy of the middle 80% of its filled states, over all its element's atoms, and its marks are the means around their 10% and 90% points. Its count includes its share of the bonds, so a formally empty shell has one too.", "Energies are from the Fermi level, and states are counted down to −12 eV. A shell may have gaps between its marks, so its centre is a mean and needn't be a level. Weight in a distant band can pull a mark far out, and the centre too.", "Densities of states are of both spins, and are converged to about 5%, except beside narrow peaks and in dips. Those at the Fermi level are averaged over about 0.1 eV, so beside a steep edge they take in its tail.", "These states are calculated without spin–orbit coupling, which would split Au 5d."], "caution": "Some of these results are doubtful; see the notes after them.", "values": {"filled_shells": {"Pd 4d": {"electrons_per_atom": 9.6, "centre_eV": -2.08, "lower_mark_eV": -4.6, "upper_mark_eV": -1.3}, "Ag 4d": {"electrons_per_atom": 9.9, "centre_eV": -4.6, "lower_mark_eV": -6.0, "upper_mark_eV": -3.1}, "Au 5d": {"electrons_per_atom": 9.8, "centre_eV": -4.33, "lower_mark_eV": -6.1, "upper_mark_eV": -2.7}}, "states_at_the_fermi_level_per_eV_per_atom": 0.26, "mean_states_per_eV_per_atom_in_ranges_from_the_fermi_level": {"−1.5 to 0 eV": 0.31, "−0.3 to 0 eV": 0.26, "0 to 0.3 eV": 0.26, "0 to 1.5 eV": 0.27}, "shares_at_the_fermi_level_percent": {"Ag 4d": 11, "Pd 4d": 10, "Au 5d": 6, "the rest": 74}, "states_at_the_fermi_level_per_eV_per_atom_of_its_element": {"Pd 4d": 0.23, "Ag 4d": 0.042, "Au 5d": 0.068}}, "structure": {"cell": {"a": 7.708, "b": 4.753, "c": 8.477, "beta": 95.8}, "sites": [["Pd", "2a", 0, 0, 0], ["Ag", "4i", 0.0008, 0, 0.3302], ["Ag", "4i", 0.3329, 0, 0.8918], ["Ag", "4i", 0.3335, 0, 0.2189], ["Au", "4i", 0.3331, 0, 0.5571]], "relaxed_in": "r²SCAN", "starting_structure": "a calculated one from the Alexandria database"}, "ground_state": {"method": "r²SCAN", "program": "our DFT code", "energy_above_hull_meV_per_atom": 45, "magnetic_order": "none"}, "notes_on_the_results": {"notes": ["Within 1.5 eV of the Fermi level the density of states, per eV and atom and averaged over about 0.1 eV, is highest (1.04) at the lower end of that range. Within 1.5 eV of the Fermi level it is lowest (0.25) at −0.65 eV.", "The rest of the states lies in shells that aren't named, such as most elements' outer s, or in no orbital, as between the atoms. At the Fermi level it is so large that the named shells are a poor description. Most metals' empty p shells aren't projected on, so their neighbours' counts and shares take in part of that weight."]}, "run_times": {"this_property": ["Our DFT code, r²SCAN single point with density of states (9 atoms, 405 k-points, 2,048-point k-mesh for the density of states): 21 s on 16 vCPUs (AMD EPYC)."]}}